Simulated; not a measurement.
{"material": "Fd-3m LiGa(110) on P4₂/mnm RuO₂(100)", "family": "joints between two conductors", "design": {"substrate": "RuO2", "film": "LiGa", "fit": 1}, "method": "One abrupt interface between two stoichiometric slabs in vacuum, at 0 K, with the film strained to the substrate. Indices are on the axes of each space group's standard setting. Each crystal was relaxed beforehand in r²SCAN+rVV10 in VASP. The learned potential PET-MAD ranked its faces and endings, and with D3 chose the arrangement, and but for magnetic metals and some other magnets set the film's thinning and inner displacements and each slab's far face, which DFT holds as they are. r²SCAN+rVV10 in our DFT code (PAW, 480 eV, dipole correction) relaxed up to 6 Å on each side of the interface, and the same atoms of each slab alone, for up to three pairs of endings. The values are those of the pair with the highest work of separation less the cost of its two cuts, which is the potential's less what the bare slabs gain in DFT.", "check_against_measurements": {"summary": "The works were compared with published values for 30 pairs. The 6 pairs of solid elements, whose values rest on estimated surface energies, were 0.27 J/m² off (root mean square), but the 24 of a metal on a carbide, nitride or boride, mostly measured as liquid drops and then raised by 28% (the median by which the solid metals' calculated surface energies exceed their liquids' measured surface tensions), were 1.3 J/m² too high on average, and their differences hardly beat predicting none (1.15 against 1.26 J/m²). The work functions of 41 faces, nearly all of elements, were 0.31 eV off, and 0.11 eV too low on average. Works between other compounds, and the distance, are unchecked. About a fifth of the library was added after this comparison: most of its magnets, ordered alloys and semimetals, every crystal of over 24 atoms, and those with Pr, Nd or a noble gas.", "properties": {"work of separation": {"bar": "missed, with an error in a change of 1.18 J/m², against a bar of 0.45 and 1.44 for predicting no change", "least_change_taken_as_resolved": "1.45 J/m²"}, "contact potential": {"bar": "missed, with an error in a change of 0.41 eV, against a bar of 0.30 and 0.82 for predicting no change", "least_change_taken_as_resolved": "0.45 eV"}}}, "warnings": ["Nothing tests how far the two crystals would react in time, or whether this interface could be grown. Other faces, endings or oxygen contents can give very different values."], "caution": "Some of these results are doubtful; see the notes after them.", "substrate": {"formula": "RuO2", "space_group": "P4_2/mnm", "lattice_lengths_A": [4.469, 4.469, 3.11], "face": "(100)", "cells_in_the_ending": 1, "outer_planes_before_relaxing": "O, Ru at 0.9 Å, O at 1.7 Å, O at 2.2 Å", "on_the_relaxed_bare_face": "each element's outermost atom lies at a depth of 0.0 Å for O and 1.0 Å for Ru", "bare_work_function_eV": 5.79}, "film": {"formula": "LiGa", "space_group": "Fd-3m", "lattice_lengths_A": [6.139, 6.139, 6.139], "face": "(110)", "cells_in_the_ending": 1, "outer_planes_before_relaxing": "Li₂Ga₂, Li₂Ga₂ at 2.2 Å", "on_the_relaxed_bare_face": "each element's outermost atom lies at a depth of 0.0 Å for Li and 0.4 Å for Ga", "note": "The lattice lengths are the unstrained crystal's, and the bare levels the strained film's.", "bare_work_function_eV": 4.05}, "fit": "1 cell of LiGa(110) on 2 of RuO₂(100), with [1-10] along [010], in 27.8 Å² and 60 atoms; the film is strained by +2.9% and +1.3% in the plane and −0.2% along its normal", "values": {"work_of_separation_J_per_m2": 2.97, "shortest_distance_across_A": 1.75, "contact_potential_eV": -1.74}, "standard_errors": {}, "definitions": {"work_of_separation_J_per_m2": "The energy to part the interface into two relaxed slabs, with the film still strained.", "shortest_distance_across_A": "The shortest distance between an atom of the substrate and one of the film.", "contact_potential_eV": "The film's work function less the substrate's, on the bare faces that join."}, "search": ["the learned potential PET-MAD, with D3's dispersion, relaxed 32 placings, and has a work of separation of 2.85 J/m² for this one", "RuO₂ ends, before relaxing and in one cell of its face, in O, Ru at 0.9 Å, O at 1.7 Å, O at 2.2 Å", "LiGa ends, before relaxing and in one cell of its face, in Li₂Ga₂, Li₂Ga₂ at 2.2 Å"], "other_endings": [], "bonding": "shortest distance across 1.75 Å (Li–O, the film's atom first); contacts within 1.17 times their covalent radii and 0.7 Å of both atoms' shortest: Li–O 18.0 per nm² at 1.75–2.01 Å, Ga–O 10.8 per nm² at 1.87–1.95 Å, Li–Ru 7.2 per nm² at 2.40–2.57 Å, Ga–Ru 10.8 per nm² at 2.53–2.59 Å", "structure": {"cell_A": [[0.0, 4.469, 0.0], [-6.22, 0.0, 0.0], [0.0, 0.0, 38.4]], "symbols": "O Ru O O Ru O O Ru O O Ru O O Ru O O Ru O O Ru O O Ru O O Ru O O Ru O O Ru O O Ru O Li Li Ga Ga Li Li Ga Ga Li Li Ga Ga Li Li Ga Ga Li Li Ga Ga Li Li Ga Ga", "substrate_atoms": 36, "positions_from_the_learned_potential_A": [[-3.11, 1.59, 6.58], [-1.56, 2.16, 7.5], [-3.11, 3.13, 8.35], [-1.55, 0.87, 8.88], [-3.11, 0.01, 9.75], [-1.55, 3.6, 10.61], [-3.11, 1.37, 11.12], [-1.56, 2.23, 11.99], [-3.11, 3.1, 12.86], [-1.56, 0.87, 13.35], [-3.12, 0.01, 14.22], [-1.54, 3.64, 15.09], [-3.12, 1.41, 15.55], [-1.58, 2.26, 16.42], [-3.08, 3.11, 17.33], [-1.6, 0.93, 17.81], [-3.04, 0.01, 18.84], [-1.73, 2.93, 20.46], [-0.0, 1.59, 6.58], [-4.67, 2.16, 7.5], [-6.22, 3.13, 8.35], [-4.67, 0.87, 8.88], [-6.22, 0.01, 9.75], [-4.66, 3.6, 10.61], [-6.22, 1.37, 11.12], [-4.67, 2.23, 11.99], [0.0, 3.1, 12.86], [-4.67, 0.87, 13.35], [-6.21, 0.02, 14.22], [-4.68, 3.62, 15.12], [-6.2, 1.38, 15.6], [-4.63, 2.25, 16.48], [-0.03, 2.93, 17.53], [-4.57, 0.91, 17.92], [-0.03, 0.15, 18.46], [-4.59, 3.37, 19.67], [-1.46, 2.44, 31.82], [-3.31, 0.21, 31.82], [-6.18, 0.2, 31.59], [-4.8, 2.44, 31.59], [-4.69, 0.21, 29.39], [-0.08, 2.44, 29.4], [-3.14, 2.44, 29.48], [-1.63, 0.21, 29.48], [-1.62, 2.44, 27.26], [-3.15, 0.21, 27.26], [-0.07, 0.21, 27.26], [-4.7, 2.44, 27.26], [-4.69, 0.23, 25.12], [-0.12, 2.46, 24.94], [-3.13, 2.46, 25.03], [-1.6, 0.22, 25.15], [-1.38, 2.54, 22.27], [-3.07, 0.28, 23.0], [-0.06, 0.3, 23.06], [-4.66, 2.44, 22.85], [-4.84, 0.05, 20.97], [-0.05, 2.48, 19.56], [-3.42, 2.03, 20.34], [-1.25, 0.31, 20.67]], "relaxed_positions_A": [[-3.11, 1.59, 6.58], [-1.56, 2.16, 7.5], [-3.11, 3.13, 8.35], [-1.55, 0.87, 8.88], [-3.11, 0.01, 9.75], [-1.55, 3.6, 10.61], [-3.11, 1.37, 11.12], [-1.56, 2.23, 11.99], [-3.11, 3.1, 12.86], [-1.56, 0.87, 13.35], [-3.11, 0.0, 14.23], [-1.54, 3.63, 15.1], [-3.11, 1.4, 15.54], [-1.58, 2.26, 16.42], [-3.09, 3.1, 17.32], [-1.59, 0.92, 17.81], [-3.03, -0.07, 18.85], [-1.73, 2.9, 20.4], [-0.0, 1.59, 6.58], [-4.67, 2.16, 7.5], [-6.22, 3.13, 8.35], [-4.67, 0.87, 8.88], [-6.22, 0.01, 9.75], [-4.66, 3.6, 10.61], [-6.22, 1.37, 11.12], [-4.67, 2.23, 11.99], [0.0, 3.1, 12.86], [-4.67, 0.87, 13.35], [-6.22, 0.0, 14.22], [-4.68, 3.61, 15.12], [-6.21, 1.37, 15.6], [-4.63, 2.24, 16.46], [-0.03, 2.89, 17.54], [-4.54, 0.89, 17.91], [-0.0, 0.13, 18.42], [-4.54, 3.23, 19.67], [-1.5, 2.47, 31.86], [-3.34, 0.24, 31.86], [-6.22, 0.24, 31.63], [-4.83, 2.48, 31.63], [-4.72, 0.24, 29.44], [-0.11, 2.47, 29.44], [-3.18, 2.47, 29.52], [-1.66, 0.24, 29.52], [-1.65, 2.47, 27.3], [-3.18, 0.24, 27.3], [-0.1, 0.24, 27.3], [-4.73, 2.47, 27.3], [-4.71, 0.25, 25.14], [-0.14, 2.47, 24.97], [-3.15, 2.48, 25.05], [-1.64, 0.23, 25.16], [-1.39, 2.55, 22.24], [-3.1, 0.31, 22.94], [-0.06, 0.3, 23.06], [-4.7, 2.45, 22.88], [-4.86, -0.04, 20.91], [-0.04, 2.46, 19.51], [-3.4, 1.92, 20.38], [-1.2, 0.28, 20.64]], "largest_force_eV_per_A": 0.047}, "notes_on_the_results": {"warnings": ["The joined cell has rearranged, moving an atom of Li in LiGa by 1.3 Å, and another search could end elsewhere.", "The crystals have begun to react or mix, and the values include that. These atoms have lost at least half of their shortest bonds to their own crystal, and are bonded to the other: 1 O of RuO₂ (from Ru to Li)."]}, "run_times": ["structure search with the learned potential PET-MAD and D3 (60 atoms): 162 s on 16 vCPUs (Intel Xeon).", "r²SCAN+rVV10 relaxation of a slab in our DFT code, 3 runs (24 to 60 atoms): 34 to 127 s each on 16 vCPUs (AMD EPYC, Intel Xeon).", "r²SCAN+rVV10 single point of a slab in our DFT code, 3 runs (24 to 60 atoms): 17 to 95 s each on 16 vCPUs (AMD EPYC, Intel Xeon)."]}